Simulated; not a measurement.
{"formula": "NaYMnWO6", "space_group": "P2_1", "property": "altermagnetism and spin splitting", "method": {"name": "r²SCAN+U (U = 1.7 eV on Mn and 3 eV on W)", "program": "dft", "known_error": "Its classing of a given order agreed with a second analysis for all 137 antiferromagnets in our tests, so it is as sure as the calculated order and structure."}, "notes": ["The values leave out spin–orbit coupling.", "The remaining notes are on the crystal's structure and ground state.", "In our tests on oxides of divalent Mn or Ni, the gap in r²SCAN with a U was mostly too narrow, by up to 1.8 eV.", "With spin–orbit coupling a gap in r²SCAN+U is usually too narrow, so it needn't be nearer the real one than the gap without.", "r²SCAN+U can choose the wrong magnetic order, or give one to a crystal that really has none."], "caution": "The crystal's structure or ground state is in some doubt; see the notes after the results.", "structure": {"cell": {"a": 5.393, "b": 5.586, "c": 7.897, "beta": 90.22}, "sites": [["Na", "2a", 0.2483, 0, 0.499], ["Y", "2a", 0.234, 0.1001, 0.9989], ["Mn", "2a", 0.2519, 0.545, 0.7432], ["W", "2a", 0.263, 0.5346, 0.2594], ["O", "2a", 0.0306, 0.8428, 0.8193], ["O", "2a", 0.0689, 0.808, 0.1792], ["O", "2a", 0.1694, 0.5729, 0.48], ["O", "2a", 0.3637, 0.4923, 0.0066], ["O", "2a", 0.4092, 0.2303, 0.2844], ["O", "2a", 0.4395, 0.1994, 0.724]], "relaxed_in": "r²SCAN+U (U = 1.7 eV on Mn and 3 eV on W)", "starting_structure": "a calculated one from the Materials Project"}, "values": {"is_altermagnet": false, "largest_spin_moment_within_a_sphere_μB": 4.16, "best_other_order_less_best_altermagnet_meV_per_magnetic_atom": -2.1}, "ground_state": {"method": "r²SCAN+U", "program": "dft", "energy_above_hull_meV_per_atom": 0, "magnetic_order": "antiferromagnetic"}, "notes_on_the_results": {"notes": ["In the calculated order, spins are opposed in all of the Mn–Mn pairs at 5.39 Å and in half at 5.46 Å. The real crystal's pattern can be another.", "It isn't an altermagnet, since a translation takes one spin's atoms to the other's, which makes the two spins' bands the same at every k-point. Of the orders that were searched, the best altermagnet lies 2.1 meV per Mn higher. That compares the best order of each sort on the structure and k-points of the search's rougher runs, and so leaves out what each gains by relaxing.", "The remaining notes are on the crystal's structure and ground state.", "The ground state's band edges weren't searched for again with spin–orbit coupling, so its gap with that may be too wide."]}}